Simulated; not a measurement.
{"formula": "C21H16O3", "space_group": "P2_1", "property": "Bader charges", "method": {"name": "r²SCAN+rVV10, with Bader's analysis of the density", "program": "our DFT code", "known_error": "In our tests on over 100 crystals, our DFT code's and VASP's mean charges of an element differed by 0.01 e in the median, and by about 0.3 e at most, in perchlorates, where our DFT code's match a calculation with all the electrons."}, "notes": ["Sites are numbered by element in the order of the structure's list, and are given only where an element's atoms differ by 0.05 e or more.", "A Bader charge is not an oxidation state: in a salt it's usually smaller, and in an alloy it also counts how the atoms share the space.", "Our own script averages the atoms' charges, and gives any maximum of the density on a bond between two like atoms of a non-metal or metalloid to those atoms.", "The remaining notes are on the crystal's structure and ground state.", "In a crystal of molecules, the gap in r²SCAN+rVV10 was typically 35 to 45% narrower than by G₀W₀ in our tests."], "values": {"mean_charges_e": {"C": 0.12, "H": 0.06, "O": -1.18}, "charges_of_unlike_sites_e": {"C1": -0.01, "C2": -0.04, "C3": -0.03, "C4": -0.03, "C5": 1.7, "C6": -0.05, "C7": -0.03, "C8": -0.04, "C9": 1.01, "C10": -0.03, "C11": -0.02, "C12": -0.05, "C13": -0.05, "C14": 0.0, "C15": 0.42, "C16": -0.05, "C17": -0.03, "C18": -0.01, "C19": -0.05, "C20": -0.04, "C21": -0.05, "H1": 0.06, "H2": 0.05, "H3": 0.05, "H4": 0.07, "H5": 0.08, "H6": 0.05, "H7": 0.07, "H8": 0.07, "H9": 0.06, "H10": 0.07, "H11": 0.03, "H12": 0.05, "H13": 0.06, "H14": 0.07, "H15": 0.04, "H16": 0.11, "O1": -1.13, "O2": -1.24, "O3": -1.18}, "mean_basin_volumes_Å3": {"C": 9.8, "H": 6.2, "O": 16.6}}, "structure": {"cell": {"a": 5.618, "b": 10.519, "c": 12.014, "beta": 94.48}, "sites": [["C", "2a", 0.0009, 0, 0.0858], ["C", "2a", 0.0115, 0.8333, 0.297], ["C", "2a", 0.0198, 0.1028, 0.1742], ["C", "2a", 0.0252, 0.7608, 0.3921], ["C", "2a", 0.0718, 0.057, 0.9743], ["C", "2a", 0.0744, 0.3127, 0.3178], ["C", "2a", 0.1377, 0.794, 0.7474], ["C", "2a", 0.165, 0.6903, 0.8186], ["C", "2a", 0.1626, 0.8832, 0.1065], ["C", "2a", 0.1783, 0.8163, 0.2156], ["C", "2a", 0.2099, 0.6701, 0.4131], ["C", "2a", 0.227, 0.5916, 0.5091], ["C", "2a", 0.2318, 0.1215, 0.2409], ["C", "2a", 0.2514, 0.4481, 0.9475], ["C", "2a", 0.2518, 0.4287, 0.073], ["C", "2a", 0.2586, 0.2252, 0.3126], ["C", "2a", 0.3615, 0.7294, 0.2347], ["C", "2a", 0.3841, 0.6568, 0.3333], ["C", "2a", 0.411, 0.5056, 0.5256], ["C", "2a", 0.4141, 0.9946, 0.5519], ["C", "2a", 0.4276, 0.0685, 0.6464], ["H", "2a", 0.1071, 0.2712, 0.5475], ["H", "2a", 0.0979, 0.3956, 0.3712], ["H", "2a", 0.1309, 0.4022, 0.7172], ["H", "2a", 0.0933, 0.6004, 0.5691], ["H", "2a", 0.1959, 0.3334, 0.0948], ["H", "2a", 0.2827, 0.8614, 0.7454], ["H", "2a", 0.2888, 0.3591, 0.9062], ["H", "2a", 0.3288, 0.6824, 0.8718], ["H", "2a", 0.2698, 0.927, 0.5361], ["H", "2a", 0.2942, 0.062, 0.7068], ["H", "2a", 0.3791, 0.0555, 0.2362], ["H", "2a", 0.3869, 0.5174, 0.9295], ["H", "2a", 0.425, 0.238, 0.3634], ["H", "2a", 0.423, 0.4518, 0.117], ["H", "2a", 0.4247, 0.4453, 0.5991], ["H", "2a", 0.4867, 0.7143, 0.1716], ["O", "2a", 0.0775, 0.5178, 0.1104], ["O", "2a", 0.2367, 0.1278, 0.9619], ["O", "2a", 0.2677, 0.8419, 0.029]], "relaxed_in": "r²SCAN+rVV10", "starting_structure": "a measured one from the Crystallography Open Database"}, "ground_state": {"method": "r²SCAN+rVV10", "program": "our DFT code", "energy_above_hull_meV_per_atom": 189, "magnetic_order": "none"}, "run_times": {"this_property": ["Our DFT code, r²SCAN+rVV10 single point with Bader charges (80 atoms, 72 k-points): 42 s on 16 vCPUs (AMD EPYC)."]}}